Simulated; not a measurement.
{"formula": "Fe2Mo3O8", "space_group": "Cmc2_1", "property": "the band gap in LAK, TASK, mTASK or HLE17, semilocal stand-ins for a hybrid", "method": {"name": "a meta-GGA made for gaps, starting from the crystal as relaxed in r²SCAN+U (U = 2.5 eV on Fe and 2.7 eV on Mo)", "program": "VASP 6.6.1", "settings": {"functional": "HLE17"}, "run_in": "HLE17", "in_general": "Each meta-GGA is self-consistent on the ground state's structure and magnetic order, without spin–orbit coupling. Against measured gaps, our mean signed errors for s–p semiconductors and for insulators over 4.5 eV were: TASK +0.1 and −0.5 eV, mTASK +0.4 and +0.5, LAK −0.2 and −2.4, HLE17 −0.3 and −1.7, and r²SCAN −0.6 and −2.5. All were low for oxides with empty d shells, and TASK averaged −0.7 in oxides and fluorides. VASP gives the levels, and our own scripts find the band edges. Any check in GPAW calls Libxc through a wrapper of our own for LAK and HLE17, and makes some of its PAW files afresh.", "caveats": ["HLE17's authors scaled its exchange and correlation empirically, partly to match semiconductors' measured band gaps, and this crystal may have been among those used."]}, "values": {"band_gap_in_HLE17_in_eV": 0.59, "excess_of_the_least_direct_gap_over_the_band_gap_in_HLE17_in_eV": 0.02}, "structure": {"cell": {"a": 5.778, "b": 10.014, "c": 10.13}, "sites": [["Fe", "4a", 0, 0.1684, 0], ["Fe", "4a", 0, 0.1685, 0.4403], ["Mo", "4a", 0, 0.3548, 0.7371], ["Mo", "8b", 0.2182, 0.4275, 0.2373], ["O", "4a", 0, 0.0152, 0.8528], ["O", "4a", 0, 0.1654, 0.6345], ["O", "4a", 0, 0.3333, 0.1218], ["O", "4a", 0, 0.4996, 0.3775], ["O", "8b", 0.2342, 0.2449, 0.8471], ["O", "8b", 0.2496, 0.0826, 0.1229]], "relaxed_in": "r²SCAN+U (U = 2.5 eV on Fe and 2.7 eV on Mo)", "starting_structure": "a measured one from the Crystallography Open Database"}, "notes_on_the_results": {"notes": ["Band gap in HLE17, by VASP, on the structure and in the magnetic order that r²SCAN+U gave: 0.59 eV, indirect, from the zone-boundary point k = (0, 1, 0.5) to Γ. The least direct gap is 0.61 eV, at the zone-boundary point k = (0.5, 0.5, 0.5). It has no U, but was started by a run in r²SCAN with one, in the ground state's filling of the d orbitals, and kept that filling. Here k is in the reciprocal axes of the conventional cell.", "Band gap in r²SCAN+U itself, by our DFT code in the ground state: 1.56 eV, indirect, from a point near k = (0.27, 0, 0) to Γ.", "Moments within atomic spheres in HLE17: Fe 3.35 to 3.49 μB (r²SCAN+U has 3.31 to 3.45)."]}, "run_times": {"this_calculation": ["VASP, HLE17 ground state and band-edge search, including its r²SCAN+U start (26 atoms, 32 k-points, spin-polarised): 2.6 h on 16 vCPUs (Intel Xeon)."]}}